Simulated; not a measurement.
{"formula": "Ba2CoWO6", "space_group": "Fm-3m", "property": "the electronic and static permittivities, Born charges and optical vibrations at Γ", "method": {"name": "the dielectric response, starting from the crystal as relaxed in r²SCAN+D3", "program": "our DFT code", "run_in": "PBEsol+U", "as_run": ["Perturbation theory here doesn't take r²SCAN+D3 with spin, so the crystal was relaxed again in PBEsol+U, with a U of 3.32 eV on Co and 6.2 eV on W. Its cell is then 0.2% smaller, and its gap on the k-mesh is 1.77 eV."], "in_general": "Perturbation theory gives the electronic permittivity and Born charges, without dispersion corrections. Where it can't take the ground state's functional, the crystal is relaxed in another. Harmonic vibrations give the ions' part. Against measurements, r²SCAN's electronic permittivity was typically 5% off (HSE06's 2%), at worst 31% high or 66% low, and the top frequency 3%. Across 120 crystals, r²SCAN's static permittivity was typically 4% off below 20, and 21% above. Our DFT code gives the electrons' response and force constants. A repeat uses VASP. Our own scripts take slopes where VASP gives only forces or Berry phases, impose symmetry and sum rules, find the modes, and apply Gonze and Lee's formulas.", "caveats": ["In our tests on other crystals, without a U, PBEsol's electronic permittivity was typically 10% above measurement, and more at narrow gaps."]}, "notes": ["Our DFT code calculated the response to a field and the vibrations at Γ by perturbation theory in PBEsol+U, for the relaxed crystal, in its magnetic order and averaged over that order's domains."], "structure": {"cell": {"a": 8.078}, "sites": [["Ba", "8c", 0.25, 0.25, 0.25], ["Co", "4a", 0, 0, 0], ["W", "4b", 0.5, 0.5, 0.5], ["O", "24e", 0.2613, 0, 0]], "relaxed_in": "r²SCAN+D3", "starting_structure": "a measured one from the Crystallography Open Database"}, "values": {"electronic_permittivity": 5.25, "static_permittivity": 24.4, "refractive_index": 2.291, "birefringence": 0, "lowest_optical_vibration_at_Γ_in_cm⁻¹": 112, "highest_vibration_at_Γ_without_the_longitudinal_shift_in_cm⁻¹": 807, "highest_vibration_at_Γ_with_the_longitudinal_shift_in_cm⁻¹": 807}, "notes_on_the_results": {"notes": ["Perturbation theory here doesn't take r²SCAN+D3 with spin, so the crystal was relaxed again in PBEsol+U, with a U of 3.32 eV on Co and 6.2 eV on W. Its cell is then 0.2% smaller, and its gap on the k-mesh is 1.77 eV. In our tests on other crystals, without a U, PBEsol's electronic permittivity was typically 10% above measurement, and more at narrow gaps.", "Electronic permittivity ε∞, with the ions held: 5.25. Well below the gap and above the vibrations, the mean gives a refractive index of 2.291.", "Born charges in e, as means over directions: Ba +2.88, Co +2.81, W +7.39, O −2.66 (principal values −4.25, −1.86 and −1.86).", "Static permittivity, with the ions free and the cell held: 24.4. Of the 19.1 that the ions add to the mean, 6.09 comes from the vibration at 126 cm⁻¹ (kinetic energy 55% Ba, 23% W and 15% O), 6.01 from that at 297 cm⁻¹ (59% O and 39% W) and 5.44 from that at 207 cm⁻¹ (81% Co and 14% O). The polar vibrations' mean frequency, weighted by what each adds and taken over inverse squares, is 181 cm⁻¹.", "Optical vibrations at Γ, without the longitudinal shift, in cm⁻¹: 112 (×3), 115 (×3), 126* (×3), 207* (×3), 252 (×3), 297* (×3), 411 (×3), 556 (×2), 574* (×3), 807. Those marked * are infrared-active. The lowest one's kinetic energy is 100% O, and the highest one's 100% O. With the field that a long polar wave brings, the polar vibrations reach 700 cm⁻¹ at most, so the highest frequency is still the 807 of one that isn't polar."]}, "run_times": {"this_calculation": ["Our DFT code, PBEsol+U single point, 4 runs (10 atoms, spin-polarised): from 5 s (50 k-points, light settings) to 12 s (4×4×4 k-mesh) on 4 vCPUs (AMD EPYC), summing to 30 s.", "Our DFT code, PBEsol+U search for the lowest filling of the orbitals, 2 runs (10 atoms, 25 k-points, spin-polarised, light settings): 3 to 43 s each on 4 vCPUs (AMD EPYC).", "Our DFT code, PBEsol+U relaxation (10 atoms, 4×4×4 k-mesh, spin-polarised, 7 steps): 32 s on 4 vCPUs (AMD EPYC).", "Our DFT code, PBEsol+U relaxation (10 atoms, 7×7×7 k-mesh, spin-polarised, 2 steps): 9 s on 16 vCPUs (AMD EPYC).", "Our DFT code, PBEsol+U single point with band energies, 2 runs (10 atoms, 7×7×7 k-mesh, spin-polarised): 20 s (bands at 42 k-points) and 25 s (bands at 63 k-points) on 4 vCPUs (AMD EPYC).", "Our DFT code, PBEsol+U DFPT Γ-point phonons, permittivity and Born charges with their ground state (10 atoms, 5×5×5 k-mesh, 6×6×6 k-mesh for the field's response in a reduced basis, spin-polarised): 1.7 min on 16 vCPUs (AMD EPYC).", "Together these used 40 vCPU-minutes."]}}